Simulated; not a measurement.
{"material": "Cr(110) on Mo₂C(111) (ζ-Fe₂N structure)", "family": "metal films on conducting carbides and nitrides", "design": {"metal": "Cr(110)", "substrate": "Mo2C(111)"}, "interface": "Cr(110) on Mo₂C(111) (ζ-Fe₂N structure)", "metal_structure": "bcc", "model": "A clean film on a clean face, at 0 K. It is strained to a common cell with at least six of its atoms to a layer, and never to a smaller one or a multiple of that, even where the two lattices match, so it usually meets the face at many different sites. The work of adhesion is the work to part them, or twice the metal's surface energy if that is less. The contact angle follows from it by the Young–Dupré equation.", "method": "r²SCAN+rVV10 with PAW at 450 eV, in our DFT code. The learned potential PET-MAD searched for the face's reconstruction and the film's placing, and DFT relaxed the lowest that it found, with the ceramic's lower half held and the film's outer layers rigid. There is no dipole correction. Each material's crystal and surface energy, and an insulator's band edges, were calculated once beforehand, and aren't among this design's timed runs.", "check_against_measurements": {"summary": "The work of adhesion was compared with published wetting, mostly read at second hand (Samsonov 1980, Xiao 1996, Nicholas 1998, Frage 2002, and others). Nearly all is of liquid drops, whose works were divided by 0.78, the median ratio of the liquids' measured tensions to the calculated surface energies. Only six pairs on these crystals were scored, too few for a verdict. Changes between Ag, Cu, Co and Ni on TiN were 0.89 J/m² off, against 1.68 for predicting none. The one change of substrate was 2.7 J/m² off, against a single doubtful angle for Co on ZrN, so the least change is supported only for a change of metal. On TiN and TiC, Ag, Cu, Co and Sn came out 0.5 to 1.2 J/m² too high. Pairs that reacted in the laboratory or were disputed were left out, though some are allowed here, such as Co on TiC. The angle was not scored, and the height is unchecked. Those six are all on the rock salt structure. Two that were found later, Cu on Mo₂C and Ag on Ti₂SnC, were missed by 0.1 and 0.2 J/m². The second was calculated to wet fully, so its value is just twice silver's surface energy. The other structures are unchecked, as are films of Sb, Bi and compounds.", "properties": {"work of adhesion": {"bar": "missed, with an error in a change of 1.30 J/m² where at most 0.45 was allowed, on 4 independent changes where 8 were needed", "least_change_taken_as_resolved": "1.5 J/m²"}}}, "warnings": ["This method makes chromium far too magnetic, with 2.4 to 2.8 μB inside test films and a lattice constant of 2.945 Å in our DFT code, and 2.7 μB and 2.950 Å for the crystal in VASP, against a measured 0.62 μB and 2.884 Å (as quoted by Harris-Lee et al. 2021, arXiv:2103.02532). Held nonmagnetic, in cells of other strains, its surface energy was a quarter higher, and its work to part about 0.1 J/m² higher on three oxides and 1.0 higher on one nitride. So its values needn't be real chromium's.", "The pair was screened for reactions by a potential with no spin, which can miss this metal's."], "caution": "Some of these results are doubtful; see the notes after them.", "work_of_adhesion_J_per_m2": 3.57, "work_to_part_J_per_m2": 3.57, "work_to_part_before_sides_relax_J_per_m2": 5.22, "work_to_part_by_PET_MAD_J_per_m2": 4.5, "given_back_as_sides_relax_J_per_m2": {"film": 1.04, "ceramic": 0.61}, "contact_angle_degrees": 82, "metal_surface_energy_J_per_m2": 3.13, "ceramic_surface_energy_mean_of_both_faces_J_per_m2": 3.09, "first_layer_above_highest_ceramic_atom_angstrom": 1.22, "first_layer_to_nearest_ceramic_atom": {"Cr–Mo": {"least_angstrom": 2.43, "mean_angstrom": 2.66, "film_atoms": 8, "film_atoms_near_the_least": 6, "near_means_within_angstrom": 0.35}, "Cr–C": {"least_angstrom": 2.0, "mean_angstrom": 2.68, "film_atoms": 8, "film_atoms_near_the_least": 4, "near_means_within_angstrom": 0.35}}, "in_the_top_angstrom_of_a_cell_of_the_bare_face": "3 Mo and 2 C", "area_angstrom2": 49.0, "film_principal_strains": [0.0679, -0.0652], "angle_as_laid_between_film_shortest_in_plane_bond_and_face_shortest_repeat_degrees": 21.3, "k_mesh": [4, 4, 1], "crystals": ["Mo₂C is indexed in Pbcn, with a = 4.718 Å, b = 6.040 Å, c = 5.197 Å, as DFT relaxed it. It started from the Materials Project's entry mp-1552, which PET-MAD relaxed first."], "structure_relaxed_by_PET_MAD": {"cell_angstrom": [[7.02, 0.0, 0.0], [-3.171, 6.978, 0.0], [0.0, 0.0, 26.72]], "elements": ["Mo", "Mo", "Mo", "C", "C", "Mo", "Mo", "C", "C", "Mo", "Mo", "Mo", "Mo", "Mo", "Mo", "C", "C", "Mo", "Mo", "C", "C", "Mo", "Mo", "Mo", "Mo", "Mo", "Mo", "C", "C", "Mo", "Mo", "C", "C", "Mo", "Mo", "Mo", "Cr", "Cr", "Cr", "Cr", "Cr", "Cr", "Cr", "Cr", "Cr", "Cr", "Cr", "Cr", "Cr", "Cr", "Cr", "Cr", "Cr", "Cr", "Cr", "Cr", "Cr", "Cr", "Cr", "Cr", "Cr", "Cr", "Cr", "Cr", "Cr", "Cr", "Cr", "Cr"], "positions_angstrom": [[2.748, 0.836, 5.5], [5.554, 0.463, 6.064], [-2.413, 5.487, 6.278], [4.188, 2.102, 6.064], [2.575, 5.328, 6.086], [0.549, 5.262, 6.608], [2.688, 3.382, 6.91], [0.608, 3.217, 6.891], [-0.928, 6.743, 7.039], [5.583, 3.144, 7.264], [0.728, 1.204, 7.472], [3.727, 0.91, 8.03], [2.688, 6.031, 8.271], [-1.433, 5.739, 8.809], [0.778, 3.809, 9.06], [0.285, 0.193, 9.286], [-1.3, 3.682, 9.286], [3.641, 3.549, 9.51], [5.86, 1.653, 9.854], [3.806, 1.537, 10.086], [2.205, 4.995, 10.034], [1.744, 1.359, 10.294], [0.77, 6.455, 10.493], [3.661, 6.124, 11.029], [-1.215, 4.164, 11.444], [1.701, 3.903, 11.733], [3.984, 2.15, 12.148], [0.279, 5.421, 12.207], [1.869, 1.845, 12.31], [-0.22, 1.838, 12.743], [-1.24, 6.751, 12.793], [3.742, 6.689, 13.082], [5.472, 3.319, 13.638], [1.691, 6.772, 13.126], [3.623, 4.568, 13.542], [0.402, 4.51, 14.08], [2.118, 2.039, 14.255], [-0.189, 2.565, 15.324], [1.857, 6.274, 15.438], [5.138, 4.606, 15.365], [4.583, 1.945, 14.919], [2.389, 3.748, 15.601], [0.183, 0.114, 15.023], [-0.457, 6.879, 15.205], [3.574, 2.608, 17.188], [0.655, 4.61, 17.105], [6.059, 0.961, 17.169], [-1.735, 6.259, 17.236], [3.796, 0.122, 17.27], [1.308, 1.788, 17.09], [3.171, 5.329, 17.213], [-1.303, 3.511, 17.266], [2.496, 0.961, 19.137], [-0.051, 2.705, 19.137], [1.873, 6.194, 19.137], [4.421, 4.449, 19.137], [4.732, 1.833, 19.137], [2.185, 3.577, 19.137], [0.26, 0.088, 19.137], [-0.363, 5.322, 19.137], [3.458, 2.705, 21.22], [0.911, 4.449, 21.22], [6.006, 0.961, 21.22], [-1.637, 6.194, 21.22], [3.77, 0.088, 21.22], [1.223, 1.833, 21.22], [3.147, 5.322, 21.22], [-1.325, 3.577, 21.22]]}, "structure_relaxed_by_DFT": {"cell_angstrom": [[7.02, 0.0, 0.0], [-3.171, 6.978, 0.0], [0.0, 0.0, 26.72]], "elements": ["Mo", "Mo", "Mo", "C", "C", "Mo", "Mo", "C", "C", "Mo", "Mo", "Mo", "Mo", "Mo", "Mo", "C", "C", "Mo", "Mo", "C", "C", "Mo", "Mo", "Mo", "Mo", "Mo", "Mo", "C", "C", "Mo", "Mo", "C", "C", "Mo", "Mo", "Mo", "Cr", "Cr", "Cr", "Cr", "Cr", "Cr", "Cr", "Cr", "Cr", "Cr", "Cr", "Cr", "Cr", "Cr", "Cr", "Cr", "Cr", "Cr", "Cr", "Cr", "Cr", "Cr", "Cr", "Cr", "Cr", "Cr", "Cr", "Cr", "Cr", "Cr", "Cr", "Cr"], "positions_angstrom": [[2.748, 0.836, 5.5], [5.554, 0.463, 6.064], [-2.413, 5.487, 6.278], [4.188, 2.102, 6.064], [2.575, 5.328, 6.086], [0.549, 5.262, 6.608], [2.688, 3.382, 6.91], [0.608, 3.217, 6.891], [-0.928, 6.743, 7.039], [5.583, 3.144, 7.264], [0.728, 1.204, 7.472], [3.727, 0.91, 8.03], [2.688, 6.031, 8.271], [-1.433, 5.739, 8.809], [0.778, 3.809, 9.06], [0.285, 0.193, 9.286], [-1.3, 3.682, 9.286], [3.641, 3.549, 9.51], [5.879, 1.667, 9.895], [3.816, 1.536, 10.086], [2.198, 4.982, 10.041], [1.73, 1.393, 10.293], [0.751, 6.436, 10.489], [3.629, 6.152, 11.036], [-1.197, 4.219, 11.404], [1.733, 3.945, 11.773], [4.006, 2.099, 12.144], [0.288, 5.447, 12.236], [1.886, 1.896, 12.308], [-0.198, 1.871, 12.696], [-1.251, 6.807, 12.692], [3.734, 6.735, 13.102], [5.432, 3.312, 13.558], [1.685, 6.776, 13.144], [3.725, 4.614, 13.416], [0.259, 4.471, 14.031], [2.187, 1.967, 14.284], [-0.071, 2.582, 15.517], [1.876, 6.201, 15.603], [4.99, 4.518, 15.493], [4.665, 1.914, 15.108], [2.412, 3.817, 15.587], [0.147, 0.165, 15.094], [-0.442, 6.754, 15.313], [3.586, 2.726, 17.475], [0.98, 4.469, 17.512], [6.123, 0.953, 17.54], [-1.5, 6.234, 17.545], [3.916, 0.137, 17.595], [1.371, 1.794, 17.399], [3.318, 5.376, 17.561], [-1.202, 3.543, 17.56], [2.623, 0.976, 19.632], [0.076, 2.72, 19.632], [2.0, 6.209, 19.632], [4.548, 4.465, 19.632], [4.859, 1.848, 19.632], [2.312, 3.593, 19.632], [0.387, 0.104, 19.632], [-0.236, 5.337, 19.632], [3.585, 2.72, 21.715], [1.038, 4.465, 21.715], [6.133, 0.976, 21.715], [-1.51, 6.209, 21.715], [3.897, 0.104, 21.715], [1.35, 1.848, 21.715], [3.274, 5.337, 21.715], [-1.198, 3.593, 21.715]]}, "notes_on_the_results": {"warnings": ["The first layer's atoms have moved sideways against one another by 0.6 Å in rms, so that layer has turned or rearranged under the rest of the film, and the results are for that structure. In PET-MAD this placing takes 4.50 J/m² to part, against a median of 4.31 for all 16."]}, "run_times": ["search of a film's placings with PET-MAD (68 atoms): 74 s on 16 vCPUs (AMD EPYC).", "r²SCAN+rVV10 relaxation of a slab in our DFT code, 6 runs (32 to 68 atoms): 40 to 1,227 s each on 16 vCPUs (AMD EPYC, Intel Xeon)."]}